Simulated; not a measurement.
{"property": "capture of carriers at a defect's level", "host": "zinc-blende BAs", "formula": "BAs", "space_group": "F-43m", "defect": "Sb on a site of B", "symbol": "Sb_B", "level": "(+2/+1)", "series": ["Capture at the levels of Sb_B in zinc-blende BAs", "Capture at the (+2/+1) level of Sb_B in zinc-blende BAs, alone and with a neighbouring defect", "Capture at the (+2/+1) level of defects on a site of B in zinc-blende BAs", "Capture at the (+2/+1) level of Sb on a cation's site, in several hosts"], "method": "Every value is calculated by DFT, and not measured, in our plane-wave PAW DFT code. Each is under its method's name: the screened hybrid HSE06; DD-r²SCAN, which is r²SCAN with a share of 1/ε∞ = 0.107 of unscreened exact exchange; the middle-range hybrid HISS; or plain r²SCAN, whose gap is too narrow. The cell has 216 sites, on r²SCAN's lattice, with a shifted 2×2×2 k-mesh and smooth cutoffs centred on 300 eV (HSE06 and HISS) and 360 eV (DD-r²SCAN and r²SCAN). The defect's runs and the band edges take large frozen cores for As. Each charge's start came from a search of many sites, shapes and spins in r²SCAN and HSE06. HSE06 relaxed those starts. To find two states that a downhill path joins, one charge's structure is then given the other charge and relaxed. Each method relaxed both states at those spins, and followed each along the line through the minima, with closed shells kept unpolarised. Lower electronic states were searched for at both minima's structures, and not at the other points. The points take a looser SCF tolerance than the default, which moved a test's energy by under 0.2 meV. Where the carrier leaves its orbital on the defect, the difference of the two curves is extended as a straight line. Levels have Kumagai and Oba's correction (Phys. Rev. B 89, 195205), and count from that method's own band edges. The ions beyond the cell are added, as a second vibration that a point charge displaces, to the relaxation energies, Huang–Rhys factors, light, barriers and cross-sections. Cross-sections follow Alkauskas, Yan and Van de Walle (Phys. Rev. B 90, 075202), on each method's anharmonic curves. All take HSE06's electron–phonon coupling with the bands within 26 meV of the edge, uncorrected for the cell's charge, and a point charge's Sommerfeld factor at HSE06's harmonic mean mass. That analysis is by our own code. There is no spin–orbit coupling, dispersion term, vibrational entropy or narrowing of the gap by vibrations.", "lab_check": {"result": "This kind missed most of the marks that were set before it was compared with measurements. Only its levels passed. The figures are HSE06's, mostly for Si, Ge and GaN, and no gate oxide or silicon nitride was checked.", "levels": "Passed in HSE06 and DD-r²SCAN, and missed in the other two. 55 of 57 were found, and missed by 0.13 eV on average (10% of the gap), and by up to 0.67. DD-r²SCAN's missed by 0.13, HISS's by 0.18 and r²SCAN's by 0.28. Differences within a host missed by 0.14 eV, which is 90% of their mean size, though those over 0.2 eV had the right sign in 93% of pairs. The only three in oxides (Ga₂O₃ and ZnO) were all about 0.4 eV too shallow (34 to 71% of their depth). HSE06's gaps of GaN and AlN are 8% too narrow, and the other hybrids' 5 to 16% too wide. Oxides' gaps may be further off.", "relaxation_energies": "Missed. 20 were too large by 0.17 eV on average (53% of the measured mean), as an offset and not a factor, and the other hybrids' were larger still. In GaN about 0.07 eV of that comes from how the measured ones are defined. Changes within a host were good to 28%, and those over 0.1 eV had the right sign in 96% of pairs. Ten phonon energies were 37% too low, largely as they leave out the ions beyond the cell.", "light": "Missed. All 16 energies were too low, by 0.45 eV on average (17%; DD-r²SCAN's missed by 12% and HISS's by 11%) and by up to 1.3 in ZnO, though changes over 0.2 eV within a host all had the right sign. Ten widths in GaN were within 11% on average, but their order was unreliable.", "cross_sections": "Missed badly. 30 of 44 got a value. The 16 that release under three times their relaxation energy were off by a median factor of 10, and by up to 10⁵. The other 14 were off by a median factor of about 6,000, and by up to 10¹⁰ or more, nearly all too low, as were all 7 at attractive centres.", "barriers": "Missed. The cross-sections' own had a value for only 11, which missed by 0.02 eV on average, or as much as their size. Of the 16 classical barriers on the curves, 8 were under 0.1 eV, and the rest were 0.12 to 2.3 eV. So a high barrier or a small cross-section here doesn't show that the real capture is slow."}, "known_error": "A random sample, of 69 levels of 25 defects, was repeated in HSE06 in a cell about twice as large, at one k-point. In gaps over 2 eV the levels moved by 0.3% of the gap on average, the relaxation energies by 1.5% of their mean and the barriers by 5% of theirs. In narrower gaps those were 1.3%, 7% and 27%, the last mostly in a few cases. Cross-sections typically moved under twofold, but at worst by over 10⁵ (in Ge). By the later, fuller set of those repeats, about one in nine distances between the minima, and one in seven Huang–Rhys factors, moved by 10% or more. Searching 26 crossings in all coordinates changed their barriers by about 20% of their mean, and lowered 5 by over 0.1 eV. In a small cell, VASP's HSE06 repeated 172 sums of the two relaxation energies to 0.3% of their mean in the wider gaps, and to 0.5% in the narrower. In one more it ended in another electronic state, and was 55% higher. A barrier that rests on an extended curve is rough. Searching 47 defects again, with three times the random moves, found a state that was over 0.1 eV lower at 5 of their 154 stable charges (3%), all in oxides.", "definitions": "Q is the mass-weighted distance along the straight line from the higher charge's minimum (x = 0) to the lower's (x = 1). A charge's relaxation energy is its energy at the other's structure above its own minimum. Its phonon energy is from the cell's curvature along Q about that minimum, and its Huang–Rhys factor counts the phonons in its relaxation. A barrier on the curves is the least classical energy at which the two states meet, with the carrier at its band's edge. Tunnelling or a crossing off the line can make a real activation energy far lower, and a repulsive centre's field adds to it. Marcus's is (released − λ)²/4λ, for the mean relaxation energy λ, where the two are within twofold. A capture is inverted if it releases more than the final charge's relaxation energy. Light's energies are vertical ones, between the level and that band's edge. They're given where they lie in the gap and both charges keep the carrier on the defect, and don't show that it glows. A width is at half height, for a Gaussian. It takes one vibration along the line for all those in the cell, and so is narrower than they would give wherever soft and stiff ones both take part. A cross-section is for direct capture by many phonons alone, into one final structure, and is the coefficient over √(3kT/m), with the density-of-states mass. It leaves out capture through excited or hydrogen-like states, other vibrations, Auger capture and light, so a real one can be far larger. The carrier is taken to be in its band, though many oxides trap holes by themselves. A host's atom between the sites, with an empty site beside it, has sometimes just swung aside by about 1 Å, with its bonds whole. A small v is a vacancy.", "band_gap_eV": {"HSE06": 1.83, "DD-r²SCAN": 1.88, "HISS": 2.15, "r²SCAN": 1.38}, "level_above_valence_band_eV": {"HSE06": 1.02, "DD-r²SCAN": 0.99, "HISS": 1.35, "r²SCAN": 0.64}, "distance_between_the_minima_u½Å": {"HSE06": 0.78, "DD-r²SCAN": 0.81, "HISS": 0.8, "r²SCAN": 0.76}, "longest_move_of_an_atom_Å": {"HSE06": 0.04, "DD-r²SCAN": 0.05, "HISS": 0.04, "r²SCAN": 0.04}, "states": [{"charge": 2, "net_spin_μB": 0, "structure_in_HSE06": "One Sb lies on a 4-fold site of B, with 4 As at 2.46 Å.", "relaxation_energy_eV": {"HSE06": 0.08, "DD-r²SCAN": 0.09, "HISS": 0.09, "r²SCAN": 0.08}, "phonon_energy_meV": {"HSE06": 34, "DD-r²SCAN": 34, "HISS": 35, "r²SCAN": 34}, "Huang_Rhys_factor": {"HSE06": 2.4, "DD-r²SCAN": 2.6, "HISS": 2.6, "r²SCAN": 2.3}}, {"charge": 1, "net_spin_μB": 1, "structure_in_HSE06": "One Sb lies on a 4-fold site of B, with 4 As at 2.50 Å.", "relaxation_energy_eV": {"HSE06": 0.08, "DD-r²SCAN": 0.09, "HISS": 0.09, "r²SCAN": 0.07}, "phonon_energy_meV": {"HSE06": 32, "DD-r²SCAN": 32, "HISS": 33, "r²SCAN": 32}, "Huang_Rhys_factor": {"HSE06": 2.4, "DD-r²SCAN": 2.6, "HISS": 2.6, "r²SCAN": 2.3}}], "electron_capture": {"reaction": "Sb_B(+2) + e⁻ → Sb_B(+1)", "centre": "attractive", "energy_released_eV": {"HSE06": 0.81, "DD-r²SCAN": 0.89, "HISS": 0.8, "r²SCAN": 0.74}, "barrier_rests_on_an_extended_curve_in": "DD-r²SCAN", "barrier_on_the_curves_eV": {"HSE06": "not found, as too few points count", "DD-r²SCAN": "over 2.5", "HISS": "not found, as too few points count", "r²SCAN": "not found, as too few points count"}, "Marcus's_barrier_eV": {"HSE06": 1.61, "DD-r²SCAN": 1.84, "HISS": 1.44, "r²SCAN": 1.43}, "emitted_light_eV": {"HSE06": 0.73, "DD-r²SCAN": 0.81, "HISS": 0.72, "r²SCAN": 0.66}, "its_width_at_0_K_eV": {"HSE06": 0.12, "DD-r²SCAN": 0.12, "HISS": 0.12, "r²SCAN": 0.11}, "absorbed_light_that_frees_the_carrier_eV": {"HSE06": 0.89, "DD-r²SCAN": 0.98, "HISS": 0.9, "r²SCAN": 0.81}, "doubts_on_the_cross_section": "An attractive centre often captures much faster through its hydrogen-like states.", "direct_multiphonon_cross_section_at_300_K_cm²": {"DD-r²SCAN": "under 1e-24"}, "in_HSE06": {"coupling_eV_per_u½Å": 0.027, "coupling_taken_at": "Sb_B(+1)", "Sommerfeld_factor_at_300_K": 18.0}}, "hole_capture": {"reaction": "Sb_B(+1) + h⁺ → Sb_B(+2)", "centre": "repulsive", "energy_released_eV": {"HSE06": 1.02, "DD-r²SCAN": 0.99, "HISS": 1.35, "r²SCAN": 0.64}, "barrier_on_the_curves_eV": {"HSE06": 2.26, "DD-r²SCAN": 1.99, "HISS": "over 2.5", "r²SCAN": 0.86}, "Marcus's_barrier_eV": {"HSE06": "over 2.5", "DD-r²SCAN": 2.31, "HISS": "over 2.5", "r²SCAN": 1.04}, "emitted_light_eV": {"HSE06": 0.93, "DD-r²SCAN": 0.9, "HISS": 1.25, "r²SCAN": 0.56}, "its_width_at_0_K_eV": {"HSE06": 0.13, "DD-r²SCAN": 0.13, "HISS": 0.14, "r²SCAN": 0.12}, "absorbed_light_that_frees_the_carrier_eV": {"HSE06": 1.1, "DD-r²SCAN": 1.07, "HISS": 1.43, "r²SCAN": 0.71}, "doubts_on_the_cross_section": "In HSE06 the capture releases over three times its relaxation energy, where one vibration gives far too little, and other routes usually take over. The coupling along the line is very weak, as it is where symmetry forbids it, so other vibrations, or a band just past the edge, may carry the capture.", "direct_multiphonon_cross_section_at_300_K_cm²": {"HSE06": "under 1e-24", "DD-r²SCAN": "under 1e-24", "HISS": "under 1e-24", "r²SCAN": "under 1e-24"}, "in_HSE06": {"coupling_eV_per_u½Å": 0.0001, "coupling_taken_at": "Sb_B(+2)", "Sommerfeld_factor_at_300_K": 0.023}}, "agreement_between_methods": {"the_level_lies": {"in the gap's upper half": "HSE06, DD-r²SCAN and HISS", "in the gap's lower half": "r²SCAN"}, "the_electron's_capture_is": {"inverted": "HSE06, DD-r²SCAN, HISS and r²SCAN"}, "the_hole's_capture_is": {"inverted": "HSE06, DD-r²SCAN, HISS and r²SCAN"}, "range_of_λ_among_the_hybrids_as_percent_of_its_mean": 8}, "atoms_in_HSE06": {"orbital_that_takes_the_carrier": "By Löwdin's projections at x = 0.5 and one k-point, which can make like atoms differ, it has 16% on Sb1 (mostly s), 10% on As2 (mostly p), 10% on As4 (mostly p), 10% on As1 (mostly p) and 8% on As3 (mostly p), and 8% on the half of the atoms that is furthest from the defect.", "bonds_and_near_distances_that_change_most_Å_from_+2_to_+1": ["As2–Sb1 2.459 → 2.501", "As4–Sb1 2.459 → 2.501", "As1–Sb1 2.459 → 2.501", "As3–Sb1 2.459 → 2.501", "B1–As2 2.051 → 2.042", "B2–As4 2.051 → 2.042"], "columns": "atom | place at x = 0, in Å from the defect's middle | move to x = 1, in Å | moments at x = 0 and 1, in μB | Bader charges likewise", "nearest_atoms": ["Sb1 | 0.00 0.00 0.00 | 0.00 0.00 0.00 | 0.00 0.07 | 0.51 0.49", "As1 | -1.42 -1.42 1.42 | -0.02 -0.03 0.02 | 0.00 0.10 | -0.33 -0.36", "As2 | 1.42 1.42 1.42 | 0.03 0.03 0.03 | 0.00 0.10 | -0.33 -0.36", "As3 | 1.42 -1.42 -1.42 | 0.02 -0.02 -0.02 | 0.00 0.10 | -0.33 -0.36", "As4 | -1.42 1.42 -1.42 | -0.03 0.03 -0.03 | 0.00 0.10 | -0.33 -0.36", "B1 | 2.46 -0.01 2.46 | 0.00 0.00 0.00 | 0.00 0.01 | 0.21 0.22", "B2 | -2.46 -0.01 -2.46 | 0.00 0.00 0.00 | 0.00 0.01 | 0.21 0.22"]}, "curves_in_HSE06": {"columns": "x | Q in u½Å | the cell's energy in eV above its own minimum, of Sb_B(+2) | of Sb_B(+1). Brackets mark a point that the curve leaves out, as one charge's electrons are changing their state there or before it, and a dash one that wasn't obtained.", "points": ["-5.06 | -3.95 | 2.621 | –", "-3.81 | -2.98 | 1.418 | (1.941)", "-2.56 | -2.01 | 0.617 | 1.040", "-1.28 | -1.00 | 0.148 | 0.416", "0.00 | 0.00 | 0.000 | 0.078", "0.25 | 0.20 | 0.005 | 0.044", "0.50 | 0.39 | 0.021 | 0.019", "0.75 | 0.59 | 0.047 | 0.005", "1.00 | 0.78 | 0.083 | 0.000", "2.35 | 1.84 | 0.440 | 0.134", "3.87 | 3.03 | 1.139 | 0.585", "5.51 | 4.31 | 2.192 | 1.381", "7.31 | 5.71 | 3.652 | 2.577"]}, "host_crystal": {"primitive_cell_Å": ["2.3922 -2.3922 0.0000", "-2.3922 0.0000 -2.3922", "2.3922 2.3922 0.0000"], "supercell_matrix": [[-3, 0, 3], [-3, 0, -3], [-3, -6, -3]], "nearest_image_Å": 14.4, "means_over_directions_in_r²SCAN": {"optical_permittivity": 9.33, "static_permittivity": 9.39, "mean_longitudinal_optical_phonon_meV": 87}, "masses_of_one_band_and_valley_in_HSE06": {"electron": {"density_of_states": 0.35, "harmonic_mean": 0.28}, "hole": {"density_of_states": 0.47, "harmonic_mean": 0.22}}}, "run_times": ["HSE06 relaxation and search for lower electronic states in our DFT code, 3 runs (216 atoms): 27 to 35 s each on one H100.", "HSE06 in our DFT code: both charges' relaxations, the points of both curves, and the searches for lower electronic states (216 atoms): 268 s on one H100.", "HSE06 relaxation of the perfect supercell, and band edges in the primitive cell, in our DFT code (216 atoms): 12 s on one H200.", "HSE06 electron–phonon couplings with the band edges in our DFT code (216 atoms): 169 s on one H100.", "DD-r²SCAN in our DFT code: both charges' relaxations, the points of both curves, and the searches for lower electronic states (216 atoms): 415 s on one H100.", "DD-r²SCAN relaxation of the perfect supercell, and band edges in the primitive cell, in our DFT code (216 atoms): 22 s on one H200.", "HISS in our DFT code: both charges' relaxations, the points of both curves, and the searches for lower electronic states (216 atoms): 262 s on one H100.", "HISS relaxation of the perfect supercell, and band edges in the primitive cell, in our DFT code (216 atoms): 29 s on one H200.", "r²SCAN in our DFT code: both charges' relaxations, the points of both curves, and the searches for lower electronic states (216 atoms): 1,765 s on 32 vCPUs (AMD EPYC 9755).", "r²SCAN relaxation of the perfect supercell, and band edges in the primitive cell, in our DFT code (216 atoms): 34 s on 32 vCPUs (AMD EPYC)."]}